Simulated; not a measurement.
{"formula": "YPd2B", "space_group": "P6_222", "property": "orbital make-up of the electronic states", "method": {"name": "r²SCAN, with Löwdin's projections of the states", "program": "our DFT code", "known_error": "In our tests on 61 crystals, our DFT code and VASP agreed within 0.05 eV on a centre and 1 point on a share nine times in ten, but another choice of orbitals often changes a share by 10 to 60% of itself, and typically moves a centre by 0.1 eV, or by 0.3 for an early metal's d and 0.7 for a metal's p."}, "notes": ["Our DFT code projects the states on free atoms' orbitals, made orthogonal by Löwdin's method, and our own script averages over energy, so counts and shares are approximate.", "A shell's centre is the mean energy of the middle 80% of its filled states, over all its element's atoms, and its marks are the means around their 10% and 90% points. Its count includes its share of the bonds, so a formally empty shell has one too.", "Energies are from the Fermi level, and states are counted down to −12 eV, or −17 for Y 4d and B 2p. A shell may have gaps between its marks, so its centre is a mean and needn't be a level. Weight in a distant band can pull a mark far out, and the centre too.", "Densities of states are of both spins, and are converged to about 5%, except beside narrow peaks and in dips. Those at the Fermi level are averaged over about 0.1 eV, so beside a steep edge they take in its tail.", "The rest of the states lies in shells that aren't named, such as most elements' outer s, or in no orbital, as between the atoms. Most metals' empty p shells aren't projected on, so their neighbours' counts and shares take in part of that weight.", "The d shell of Y is wide enough to take in part of the neighbours' states, so its weight in the filled states and at the Fermi level can be too high."], "structure": {"cell": {"a": 5.292, "c": 8.002}, "sites": [["Y", "3c", 0.5, 0, 0], ["Pd", "6i", 0.152, 0.304, 0], ["B", "3d", 0.5, 0, 0.5]], "relaxed_in": "r²SCAN", "starting_structure": "a calculated one from the Alexandria database"}, "values": {"filled_shells": {"Y 4d": {"electrons_per_atom": 1.9, "centre_eV": -2.72, "lower_mark_eV": -6.4, "upper_mark_eV": -0.5}, "Pd 4d": {"electrons_per_atom": 9.1, "centre_eV": -3.88, "lower_mark_eV": -5.6, "upper_mark_eV": -2.4}, "B 2p": {"electrons_per_atom": 2.5, "centre_eV": -3.79, "lower_mark_eV": -5.9, "upper_mark_eV": -0.7}}, "states_at_the_fermi_level_per_eV_per_atom": 0.21, "mean_states_per_eV_per_atom_in_ranges_from_the_fermi_level": {"−1.5 to 0 eV": 0.38, "−0.3 to 0 eV": 0.25, "0 to 0.3 eV": 0.14, "0 to 1.5 eV": 0.36}, "shares_at_the_fermi_level_percent": {"Y 4d": 49, "B 2p": 19, "Pd 4d": 15, "the rest": 17}, "states_at_the_fermi_level_per_eV_per_atom_of_its_element": {"Y 4d": 0.41, "Pd 4d": 0.063, "B 2p": 0.16}}, "ground_state": {"method": "r²SCAN", "program": "our DFT code", "energy_above_hull_meV_per_atom": 66, "magnetic_order": "none"}, "notes_on_the_results": {"notes": ["Within 1.5 eV of the Fermi level the density of states, per eV and atom and averaged over about 0.1 eV, is highest (0.58) at −0.75 eV. Within 1.5 eV of the Fermi level it is lowest (0.12) at +0.15 eV."]}, "run_times": {"this_property": ["Our DFT code, r²SCAN single point with density of states (12 atoms, 320 k-points, 1,568-point k-mesh for the density of states): 16 s on 16 vCPUs (AMD EPYC)."]}}